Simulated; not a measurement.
{"formula": "BiVO4", "space_group": "I4_1/amd", "property": "point defect", "of": {"defect": "V on Bi's site"}, "method": {"name": "r²SCAN supercell at one k-point, searched from several starting structures in PBEsol, relaxed in VASP, given its energies by single points in our DFT code, corrected for its size, and set against HSE06's band edges", "program": "VASP 6.6.1 for the supercells' structures, with our DFT code for their energies, our DFT code for the band edges and the permittivity, and pydefect 0.10.1 for the correction", "known_error": "This sort of defect wasn't checked systematically, but donors' levels deeper than 0.1 eV were 0.4 eV from measured ones on average, and anion vacancies' 0.6 eV; formation energies were 0.5 eV off for Schottky and Frenkel pairs, nearly all in halides, and a like calculation of neutral oxygen vacancies was 0.8 eV off. All those tests but the oxygen vacancies' had VASP's energies for the supercells, and not our DFT code's. The cells weren't relaxed again in our DFT code, which would usually change the energies only slightly. A capture's relaxation and emission peak are more sensitive to that."}, "notes": ["Charges from +2 to −2 were calculated, in a supercell of 48 atoms whose images lie 9.7 Å apart. There, at one mean-value k-point, away from Γ, VASP relaxed 29 defect structures with PBEsol, and then, with r²SCAN, the best at each charge that the defect held. A relaxation stops, often at its first step in the second functional, once it is predicted to gain under 4 meV more in the first or 8 meV in the second, and that gain is counted. One that runs out of steps may have up to 50 meV left. The size correction (after Kumagai and Oba) uses a static permittivity of 49 to 52 by axis.", "Where V has a partly filled d or f shell, its levels are less sure, since r²SCAN misplaces such a shell.", "Only the nearest neighbours are listed, so longer bonds may be left out. In such a compound of Bi and V, HSE06's gap may be too wide as well as too narrow, and the levels' depths err with it. The edges' error also passes into the formation energies of charged states, and of those with a shallow or localised carrier.", "The remaining notes are on the crystal's structure and ground state.", "With spin–orbit coupling a gap in r²SCAN is usually too narrow, so it needn't be nearer the real one than the gap without."], "caution": "Some of these results are doubtful; see the notes after them.", "values": {"host_band_gap_eV": 3.74, "stable_charges": [2, 1, 0, -1], "transition_levels": [{"charges": "+2/+1", "above_valence_band_eV": 1.43, "below_conduction_band_eV": 2.31}, {"charges": "+1/0", "above_valence_band_eV": 1.95, "below_conduction_band_eV": 1.79}, {"charges": "0/-1", "above_valence_band_eV": 2.78, "below_conduction_band_eV": 0.96}], "formation_energy_with_fermi_level_at_valence_band_top_eV": {"+2": -1.67, "+1": -0.24, "0": 1.71, "-1": 4.49}, "formation_energy_with_fermi_level_in_mid_gap_eV": 1.63, "growth_for_these_energies": {"favours_the_defect": "most", "chemical_potentials_from_elements_at_0_K_eV": {"V": -3.98, "Bi": -0.92}, "in_equilibrium_with": ["solid V₉O₁₇", "solid V₆O₁₃ from the Materials Project"]}, "opposite_growth": {"chemical_potentials_from_elements_at_0_K_eV": {"V": -6.65, "Bi": -1.64}, "in_equilibrium_with": ["O₂ gas at 1000 K and 1 bar", "solid Bi₄V₂O₁₁ from the Materials Project"], "adds_to_formation_energy_eV": 1.94}, "unpaired_electrons": {"+2": 0, "+1": 1, "0": 2, "-1": 3}, "capture_of_a_carrier": {"charge_before": 0, "captures": "hole", "zero_phonon_line_eV": 1.95, "relaxation_energy_eV": null, "mean_phonon_energy_meV": null, "huang_rhys_factor": null, "classical_barrier_to_nonradiative_capture_eV": null, "emission_peak_if_radiative_eV": null, "emission_width_at_300_K_eV": null}}, "structure": {"origin_choice": 2, "cell": {"a": 7.303, "c": 6.441}, "sites": [["Bi", "4a", 0, 0.75, 0.125], ["V", "4b", 0, 0.25, 0.375], ["O", "16h", 0, 0.0689, 0.2059]], "relaxed_in": "r²SCAN", "starting_structure": "a measured one from the Crystallography Open Database"}, "ground_state": {"method": "r²SCAN", "program": "our DFT code", "energy_above_hull_meV_per_atom": 0, "magnetic_order": "none"}, "notes_on_the_results": {"notes": ["Aligned by the mean electrostatic potential, HSE06's valence-band top lies 0.46 eV below r²SCAN's, and its conduction-band bottom 0.42 eV above r²SCAN's, whose gap is 2.87 eV with the supercell's settings. These values leave out spin–orbit coupling, which narrows the ground state's gap by 0.20 eV. Unless it is said below, a deep level stays put while those edges move, so its depth changes by that edge's shift.", "The formation energies and levels are from single points in our DFT code with r²SCAN, at the same k-point, on the structures that VASP relaxed: the perfect cell's and the defect's at charges of +2, +1, 0, −1 and −2. The elements' energies are our DFT code's too, as the chemical potentials are. The structures, the spins, the orbitals that decide which states count and the relaxation that follows a capture are VASP's. So are r²SCAN's own gap and band edges above.", "At a charge of +2, it has 6 O at 1.76 to 2.13 Å, where Bi had 8 O at 2.39 to 2.51 Å (of which 2 O are now 3.26 Å away), and lies 0.4 Å off the site, and 2 O atoms have moved 0.8 to 0.9 Å towards the defect's site. At a charge of +1, with one unpaired electron and 85% of the atoms' spin on one V, it has 6 O at 1.83 to 2.09 Å, where Bi had 8 O at 2.39 to 2.51 Å (of which 2 O are now 3.18 Å away), and lies 0.4 Å off the site, and 2 O atoms have moved 0.6 to 0.8 Å towards the defect's site. At a charge of 0, with two unpaired electrons and 86% of the atoms' spin on one V, it has 5 O at 1.94 to 2.21 Å, where Bi had 8 O at 2.39 to 2.51 Å (of which 3 O are now 2.84 to 3.15 Å away), and lies 0.6 Å off the site. At a charge of −1, with three unpaired electrons and 78% of the atoms' spin on one V, it has 5 O at 2.04 to 2.21 Å, where Bi had 8 O at 2.39 to 2.51 Å (of which 3 O are now 2.73 to 3.10 Å away), and lies 0.5 Å off the site.", "At a charge of 0 the defect can capture a hole from the valence-band top, which frees 1.95 eV. The energy that the atoms then give to phonons is too sensitive to the small forces that were left on the initial structure, so it isn't given, and nor is what follows from it. Any error in HSE06's gap passes into these energies. Transitions within V's own d or f shells weren't calculated.", "With the Fermi level at the valence-band top, the formation energy is 10.00 eV at a charge of −2. By these runs that charge is never stable, and in a larger cell the defect may not keep it.", "O₂ is taken as no richer than at 1000 K and 1 bar, and all else is at 0 K. With the Fermi level less than 0.84 eV above the valence-band top its energy is below zero, so it would form until it had pushed the Fermi level back.", "Another form of this crystal is 1 meV per atom lower, so this one may be unstable to a distortion that this supercell can't hold.", "The remaining notes are on the crystal's structure and ground state.", "Without spin–orbit coupling, a wide gap in r²SCAN of an oxide of Bi is typically within about 10% of the measured edge of absorption."]}, "run_times": {"this_property": ["Our DFT code, r²SCAN single point, 7 runs: from 8 s (12 atoms, 4×4×4 k-mesh) to 1.8 min (48 atoms, 1 k-point, spin-polarised, charged cell) on 4 vCPUs, summing to 5.7 min.", "Our DFT code, HSE06 single point with band energies (12 atoms, 4×4×4 k-mesh, bands at 3 k-points): 38 s on 16 vCPUs (AMD EPYC).", "Our DFT code, r²SCAN single point with band energies (12 atoms, 5×5×5 k-mesh, bands at 4 k-points): 7 s on 4 vCPUs (AMD EPYC).", "Our DFT code, r²SCAN DFPT Γ-point phonons, permittivity and Born charges with their ground state (12 atoms, 5×5×5 k-mesh, further k-points of its own for the field's response): 34 s on 16 vCPUs (AMD EPYC).", "pydefect, finite-size charge corrections, 28 runs: 2 to 4 s each on 4 vCPUs, summing to 70 s.", "Its runs, timed or not, include those on the perfect crystal, and any on an element, but not those behind its hull of competing phases."]}}